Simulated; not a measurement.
{"formula": "LaFeO3", "space_group": "Pnma", "property": "the paramagnet's gap, local moments and mass enhancement, from its d electrons' repulsion", "method": {"name": "DFT+DMFT, starting from the crystal as relaxed in r²SCAN+U (U = 2.5 eV on Fe)", "program": "w2dynamics 1.1.5; Quantum ESPRESSO 7.5; TRIQS 4.0.2", "settings": {"double_counting": "following", "bands": "pbesol", "kelvin": 600, "anion_u": true}, "run_in": "PBEsol+DMFT at 600 K", "in_general": "Dynamical mean-field theory solves open d shells' density–density repulsion by quantum Monte Carlo, without magnetic order, spin–orbit coupling or correlations between atoms. It starts from DFT, with a fixed U lowering anions' p levels. U is from linear response (±0.5 eV), and J 70% of the atom's. Gaps are mostly within 1 eV of measurement (Fe₂O₃'s is nearly doubled), γ within about threefold. Some Mott insulators stay metallic. This calculation starts from PBEsol's bands. In our tests its gaps on r²SCAN's and PBEsol's bands differed by up to about 0.8 eV, either way. On r²SCAN's its γ was lower in 9 of 10 metals, typically by 15%, and so further below measurement in 8. On r²SCAN's bands over a third of the high-spin oxides of Mn, Fe and Co didn't settle, and so got no values. On PBEsol's, the fluoride MnF₂'s gap is 2 to 4 eV too narrow. Quantum ESPRESSO gives the bands and U. TRIQS gives the orbitals and lattice sums, and w2dynamics the Monte Carlo, which TRIQS repeats. Our own scripts run the loop, fit the self-energy, and derive gaps, masses and γ."}, "structure": {"cell": {"a": 5.588, "b": 7.869, "c": 5.557}, "sites": [["La", "4c", 0.0328, 0.25, 0.4928], ["Fe", "4a", 0, 0, 0], ["O", "4c", 0.4838, 0.25, 0.5769], ["O", "8d", 0.2154, 0.541, 0.716]], "relaxed_in": "r²SCAN+U (U = 2.5 eV on Fe)", "starting_structure": "a measured one from the Crystallography Open Database"}, "values": {"paramagnet's_state_by_DMFT_(insulator_semimetal_bad_metal_damped_metal_or_Fermi_liquid)": "insulator", "paramagnet's_gap_by_DMFT_in_eV": null, "magnetic_ions'_share_of_the_states_at_the_poorer_edge_of_the_gap_by_DMFT_taken_as_0_if_there_is_no_gap_or_a_wide_band_sets_it_in_%": null, "mass_enhancement_by_DMFT": null, "electronic_heat_capacity_coefficient_γ_by_DMFT_per_formula_unit_in_mJ/(mol_K²)": null, "paramagnet's_largest_lasting_local_moment_along_one_axis_by_DMFT_in_μB": 4.6, "largest_instantaneous_local_moment_along_one_axis_by_DMFT_in_μB": 4.68}, "notes_on_the_results": {"notes": ["The paramagnet is an insulator, with a gap of 2.7 eV, where the bands have none. In their nearest 0.5 eV, the main bodies of states are 47% Fe d on the filled side and 91% Fe d on the empty one. Different parts of the samples give 2.0 to 3.1 eV, so the gap's size isn't settled.", "Fe's d shell holds 5.32 electrons with its share of the bonds (6.16 in the bands), and that number fluctuates by ±0.53. Electrons in each orbital, lowest level first: t₂g 1.03; t₂g 1.03; t₂g 1.03; eg 1.11; eg 1.12.", "Fe's moment is 4.68 μB at any instant, as a root mean square along one axis, and 4.65 μB of that lasts rather than being screened. Its d states peak at about −2.4 and +2.0 eV from the middle of the gap. Peaks that lie over 1 eV away are rough, and may merge. A broad band may give none, though it holds many states. The gap is found from a self-energy that is continued from imaginary frequencies, so gaps that differ by under about 0.4 eV may differ only by noise."]}, "run_times": {"this_calculation": ["Quantum ESPRESSO, DFPT@PBEsol linear-response Hubbard U with its ground state (20 atoms, 1 perturbed atom, coarse k- and q-meshes): 26 min on 16 vCPUs (AMD EPYC)."]}}